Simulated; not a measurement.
{"formula": "AgBi2Se3Cl", "space_group": "P2_1/m", "property": "point defect", "of": {"defect": "V on Bi's site", "site": ["Bi", "2e", 0.5334, 0.25, 0.3425]}, "method": {"name": "r²SCAN+rVV10 supercell at one k-point, searched from several starting structures in PBEsol, corrected for its size, and set against HSE06's band edges", "program": "VASP 6.6.1, with our DFT code for the band edges and the permittivity, and pydefect 0.10.1 for the correction", "known_error": "Twenty-nine levels of Ti to Cu, nearly all in tetrahedral semiconductors, were 0.2 eV from measured ones on average, but both in gaps of over 3.5 eV were 0.8 too high; formation energies were 0.5 eV off for Schottky and Frenkel pairs, nearly all in halides, and a like calculation of neutral oxygen vacancies was 0.8 eV off."}, "notes": ["Charges from +2 to −4 were calculated, in a supercell of 56 atoms whose images lie 11.5 Å apart. There, at one mean-value k-point, away from Γ, VASP relaxed 41 defect structures with PBEsol, and then, with r²SCAN+rVV10, the best at each charge that the defect held. A relaxation stops, often at its first step in the second functional, once it is predicted to gain under 4 meV more in the first or 8 meV in the second, and that gain is counted. One that runs out of steps may have up to 50 meV left. The size correction (after Kumagai and Oba) uses a static permittivity of 21 to 115 by axis. Of two sites it is on the one that is lowest at a charge of +2, by 0.34 eV in PBEsol. Its other charges were started only there, and on another site its levels may differ.", "Cl₂ is taken as no richer than at 1000 K and 1 bar, and all else is at 0 K.", "The remaining notes are on the crystal's structure and ground state.", "r²SCAN+rVV10 puts Cu's and Ag's filled d levels too high, so such a compound's gap is typically 0.6 to 1.1 eV too narrow, and can close.", "With spin–orbit coupling a gap in r²SCAN+rVV10 is usually too narrow, so it needn't be nearer the real one than the gap without."], "caution": "Some of these results are doubtful; see the notes after them.", "values": {"host_band_gap_eV": 1.1, "stable_charges": [2, 1, 0, -1], "transition_levels": [{"charges": "+2/+1", "above_valence_band_eV": 0.18, "below_conduction_band_eV": 0.93}, {"charges": "+1/0", "above_valence_band_eV": 0.48, "below_conduction_band_eV": 0.62}, {"charges": "0/-1", "above_valence_band_eV": 0.71, "below_conduction_band_eV": 0.4}], "formation_energy_with_fermi_level_at_valence_band_top_eV": {"+2": 0.63, "+1": 0.81, "0": 1.29, "-1": 2.0}, "formation_energy_with_fermi_level_in_mid_gap_eV": 1.29, "growth_for_these_energies": {"favours_the_defect": "most", "chemical_potentials_from_elements_at_0_K_eV": {"V": -2.58, "Bi": -1.06}, "in_equilibrium_with": ["solid AgBiSe₂ from the Materials Project", "solid AgSe₂ (structure by analogy)", "solid Bi₂Se₃ from the Materials Project", "solid V₃Cl₈ (structure by analogy)"]}, "unpaired_electrons": {"+2": 0, "+1": 1, "0": 2, "-1": 3}, "capture_of_a_carrier": {"charge_before": 1, "captures": "electron", "zero_phonon_line_eV": 0.62, "relaxation_energy_eV": 0.43, "mean_phonon_energy_meV": 23, "huang_rhys_factor": 18.8, "classical_barrier_to_nonradiative_capture_eV": 0.02, "emission_peak_if_radiative_eV": null, "emission_width_at_300_K_eV": null}}, "structure": {"cell": {"a": 8.025, "b": 4.105, "c": 11.145, "beta": 104.13}, "sites": [["Ag", "2e", 0.0488, 0.25, 0.4136], ["Bi", "2e", 0.1912, 0.25, 0.9329], ["Bi", "2e", 0.5334, 0.25, 0.3425], ["Se", "2e", 0.0458, 0.25, 0.151], ["Se", "2e", 0.2024, 0.25, 0.6649], ["Se", "2e", 0.69, 0.25, 0.5884], ["Cl", "2e", 0.5948, 0.25, 0.9021]], "relaxed_in": "r²SCAN+rVV10", "starting_structure": "a measured one from the Crystallography Open Database"}, "ground_state": {"method": "r²SCAN+rVV10", "program": "our DFT code", "energy_above_hull_meV_per_atom": 0, "magnetic_order": "none"}, "notes_on_the_results": {"notes": ["Aligned by the mean electrostatic potential, HSE06's valence-band top lies 0.28 eV below r²SCAN+rVV10's, and its conduction-band bottom 0.13 eV above r²SCAN+rVV10's, whose gap is 0.69 eV with the supercell's settings. These values leave out spin–orbit coupling, which narrows the ground state's gap by 0.23 eV. Unless it is said below, a deep level stays put while those edges move, so its depth changes by that edge's shift.", "At a charge of +2, it has 5 Se at 2.25 to 2.56 Å, where Bi had 5 Se at 2.72 to 2.97 Å, and lies 1.0 Å off the site. At a charge of +1, with one unpaired electron and 75% of the atoms' spin on one V, it has 5 Se at 2.27 to 2.59 Å, where Bi had 5 Se at 2.72 to 2.97 Å, and lies 1.0 Å off the site. At a charge of 0, with two unpaired electrons and 86% of the atoms' spin on one V, it has 5 Se at 2.41 to 2.69 Å, where Bi had 5 Se at 2.72 to 2.97 Å, and lies 0.7 Å off the site. At a charge of −1, with three unpaired electrons and 91% of the atoms' spin on one V, it has 5 Se at 2.56 to 2.73 Å, where Bi had 5 Se at 2.72 to 2.97 Å, and lies 0.3 Å off the site.", "At a charge of +1 the defect can capture an electron from the conduction-band bottom, which frees 0.62 eV. The atoms then move, by 5.2 amu^½ Å in mass-weighted distance, and give 0.43 eV to phonons, so the emission peaks at 0.19 eV. Of that relaxation, 0.10 eV is the correction for the cell's size, mostly for the ions' polarisation beyond it. The motion and its forces are only those within the cell. By the forces that set off that motion, the phonons' mean energy is 23 meV, and so the Huang–Rhys factor is 19. That makes the band 0.23 eV wide at half its height in the cold, and 0.36 eV at 300 K. The two states' parabolas cross 0.02 eV up, which is the classical barrier to capture without light. Any error in HSE06's gap passes into these energies. Stiff modes rule the phonons' mean energy, so the Huang–Rhys factor is a lower bound. This isn't the light of a transition within V's own d or f shells, which wasn't calculated. By these energies so much of what the capture frees goes to phonons that it would hardly give light, so its peak and width are only for information. In our tests in GaN, this method's emission peaks were 0.15 to 0.9 eV too low.", "Where V has a partly filled d or f shell, its levels are less sure, since r²SCAN misplaces such a shell. That near the valence-band top, and at so high a charge, (+2/+1) may not lie in the gap at all, given the error of the correction for the cell's size.", "These numbers aren't settled, and are only for information. With the Fermi level at the valence-band top, the formation energy came out at 9.36 eV at a charge of −4.", "With the Fermi level at the valence-band top, the formation energy is 5.53 eV at a charge of −2. By these runs that charge is never stable, and in a larger cell the defect may not keep it.", "The level (+2/+1) lies inside r²SCAN's own valence band, and would leave the gap if it moved with that edge to HSE06's. The charge 0 is stable by only 0.11 eV, which is within this method's error, so it may not be stable at all. Only the nearest neighbours are listed, so longer bonds may be left out."]}, "run_times": {"this_property": ["Our DFT code, r²SCAN single point (14 atoms, 30 k-points): 15 s on 4 vCPUs (AMD EPYC).", "Our DFT code, r²SCAN single point (14 atoms, 120 k-points): 10 s on 16 vCPUs (AMD EPYC).", "Our DFT code, r²SCAN single point with band energies, 2 runs (14 atoms, 70 k-points): 16 s (bands at 79 k-points) and 20 s (bands at 134 k-points) on 16 vCPUs (AMD EPYC).", "Our DFT code, r²SCAN single point with band energies, 3 runs (14 atoms, 70 k-points): from 20 s (bands at 5 k-points) to 22 s (bands at 10 k-points) on 4 vCPUs (AMD EPYC), summing to 63 s.", "Our DFT code, HSE06 single point with band energies (14 atoms, 48 k-points, bands at 6 k-points): 5.1 min on 16 vCPUs (AMD EPYC).", "Our DFT code, HSE06 single point (14 atoms, 48 k-points): 3.6 min on 16 vCPUs (AMD EPYC).", "Our DFT code, r²SCAN single point with band energies (14 atoms, 70 k-points, bands at 4 k-points): 19 s on 4 vCPUs (AMD EPYC).", "Our DFT code, r²SCAN DFPT Γ-point phonons, permittivity and Born charges with their ground state (14 atoms, 70 k-points, 270-point k-mesh for the density and further k-points of its own for the field's response): 5.3 min on 16 vCPUs (AMD EPYC).", "Our DFT code, r²SCAN DFPT Γ-point phonons with their ground state (14 atoms, 240 k-points): 2.6 min on 16 vCPUs (AMD EPYC).", "pydefect, finite-size charge corrections, 42 runs: 2 to 4 s each on 4 vCPUs, summing to 92 s.", "Its runs, timed or not, include those on the perfect crystal, and any on an element, but not those behind its hull of competing phases."]}}